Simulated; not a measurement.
{"material": "CuAu(101) on KBr(110) (rock salt structure)", "family": "metal films on oxides and halides", "design": {"metal": "CuAu(101)", "substrate": "KBr(110)"}, "interface": "CuAu(101) on KBr(110) (rock salt structure)", "metal_structure": "L1₀", "model": "A clean film on a clean face, at 0 K. It is strained to a common cell with at least six of its atoms to a layer, and never to a smaller one or a multiple of that, even where the two lattices match, so it usually meets the face at many different sites. The work of adhesion is the work to part them, or twice the metal's surface energy if that is less. The contact angle follows from it by the Young–Dupré equation.", "method": "r²SCAN+rVV10 with PAW at 450 eV, in the DFT code. The learned potential PET-MAD searched for the face's reconstruction and the film's placing, and DFT relaxed the lowest that it found, with the ceramic's lower half held and the film's outer layers rigid. There is no dipole correction. Each material's crystal and surface energy, and an insulator's band edges, were calculated once beforehand, and aren't among this design's timed runs.", "check_against_measurements": {"summary": "The work of adhesion was compared with published wetting, mostly read at second hand (Harding 1970, Ogino 1973, Li 1992, Gladkikh 2015, and others). Nearly all is of liquid drops, whose works were divided by 0.78, the median ratio of the liquids' measured tensions to the calculated surface energies. On 46 pairs, changes were 0.73 J/m² off, against 0.84 for predicting none, but changes of substrate alone were no better than predicting none, and Fe, Co and Ni on silica came out about 1 J/m² too low. So the least change is supported only for a change of metal. A single contact angle, fitted to all pairs, does better, at 0.60. Pairs that reacted in the laboratory were left out, though some are allowed here, such as Ti on MgO. The angle was not scored, and the height and the barrier are unchecked. Three pairs that were found later, on Y₂O₃ and BaTiO₃, were missed by 0.4 to 0.6 J/m², and leave those figures nearly as they are. Only 16 of the listed crystals were compared, so the rest are unchecked, as are films of Sb, Bi and compounds.", "properties": {"work of adhesion": {"bar": "missed, with an error in a change of 0.73 J/m² where at most 0.45 was allowed, and 73% of signs right where 80% were needed", "least_change_taken_as_resolved": "0.8 J/m²"}}, "failed": {"a work of adhesion's change between two substrates": "an error in a change of 0.68 J/m², against a bar of 0.45 and 0.60 for predicting no change"}}, "warnings": ["The film is perfectly ordered, and none of its elements is let gather at a face. Its contact angle is only formal."], "work_of_adhesion_J_per_m2": 0.51, "work_to_part_J_per_m2": 0.51, "work_to_part_before_sides_relax_J_per_m2": 0.55, "work_to_part_by_PET_MAD_J_per_m2": 0.31, "given_back_as_sides_relax_J_per_m2": {"film": 0.03, "ceramic": 0.01}, "contact_angle_degrees": 130, "metal_surface_energy_J_per_m2": 1.41, "ceramic_surface_energy_mean_of_both_faces_J_per_m2": 0.32, "first_layer_above_highest_ceramic_atom_angstrom": 2.7, "first_layer_to_nearest_ceramic_atom": {"Au–Br": {"least_angstrom": 3.6, "mean_angstrom": 4.01, "film_atoms": 7, "film_atoms_near_the_least": 4, "near_means_within_angstrom": 0.35}, "Au–K": {"least_angstrom": 3.63, "mean_angstrom": 4.08, "film_atoms": 7, "film_atoms_near_the_least": 3, "near_means_within_angstrom": 0.35}, "Cu–Br": {"least_angstrom": 2.61, "mean_angstrom": 3.29, "film_atoms": 7, "film_atoms_near_the_least": 3, "near_means_within_angstrom": 0.35}, "Cu–K": {"least_angstrom": 3.09, "mean_angstrom": 3.5, "film_atoms": 7, "film_atoms_near_the_least": 4, "near_means_within_angstrom": 0.35}}, "in_the_top_angstrom_of_a_cell_of_the_bare_face": "1 Br and 1 K", "area_angstrom2": 90.6, "film_principal_strains": [0.0189, -0.0154], "angle_as_laid_between_film_shortest_in_plane_bond_and_face_shortest_repeat_degrees": 31.2, "k_mesh": [6, 2, 1], "electron_barrier_with_HSE06_edges_eV": 2.52, "ceramic_HSE06_gap_on_its_mesh_eV": 5.69, "barrier_range_over_the_middle_atoms_eV": 0.47, "barrier_definition": "The bulk's HSE06 conduction edge, lined up on the electrostatic potential at the slab's middle atoms, less the slab's r²SCAN+rVV10 Fermi level. The range is the span of those atoms' line-ups. That span is between single sites of a thin, relaxed slab, and isn't the mean's error. In 173 test designs the innermost atoms alone moved the mean by at most about 0.25 eV.", "bulk_HSE06_and_r2SCAN_edges_seconds_on_16_CPUs": 6, "crystals": ["KBr is indexed in Fm-3m, with a = 6.537 Å, as DFT relaxed it. It started from the Crystallography Open Database's entry 9008650, which PET-MAD relaxed first.", "CuAu is indexed in P4/mmm, with a = 2.845 Å, c = 3.533 Å, as DFT relaxed it. It started from the Crystallography Open Database's entry 9004223, which PET-MAD relaxed first."], "structure_relaxed_by_PET_MAD": {"cell_angstrom": [[4.622, 0.0, 0.0], [0.0, 19.61, 0.0], [0.0, 0.0, 27.493]], "elements": ["Br", "Br", "Br", "K", "K", "K", "Br", "Br", "Br", "K", "K", "K", "Br", "Br", "Br", "K", "K", "K", "Br", "Br", "Br", "K", "K", "K", "Cu", "Cu", "Cu", "Cu", "Cu", "Cu", "Cu", "Au", "Au", "Au", "Au", "Au", "Au", "Au", "Cu", "Cu", "Cu", "Cu", "Cu", "Cu", "Cu", "Au", "Au", "Au", "Au", "Au", "Au", "Au", "Cu", "Cu", "Cu", "Cu", "Cu", "Cu", "Cu", "Au", "Au", "Au", "Au", "Au", "Au", "Au", "Cu", "Cu", "Cu", "Cu", "Cu", "Cu", "Cu", "Au", "Au", "Au", "Au", "Au", "Au", "Au"], "positions_angstrom": [[0.005, 3.266, 5.5], [0.005, 9.803, 5.5], [0.005, 16.339, 5.5], [4.619, 19.605, 5.529], [4.619, 6.532, 5.529], [4.619, 13.068, 5.529], [2.311, 0.0, 7.754], [2.311, 6.537, 7.754], [2.311, 13.073, 7.754], [2.311, 3.268, 7.754], [2.311, 9.805, 7.754], [2.311, 16.342, 7.754], [-0.009, 3.267, 10.099], [-0.031, 9.816, 10.154], [-0.013, 16.36, 10.099], [-0.047, 0.009, 10.144], [-0.084, 6.526, 10.199], [-0.078, 13.1, 10.194], [2.208, 19.628, 12.534], [2.157, 6.454, 12.599], [2.155, 13.192, 12.612], [2.303, 3.237, 12.342], [2.267, 9.819, 12.395], [2.296, 16.403, 12.343], [6.787, 0.053, 15.177], [6.817, 2.866, 15.431], [6.801, 5.67, 15.198], [6.84, 8.508, 15.409], [6.838, 11.206, 15.402], [6.803, 14.046, 15.203], [6.818, 16.844, 15.43], [9.076, 1.473, 15.26], [9.086, 4.254, 15.238], [9.089, 7.08, 15.28], [9.124, 9.857, 15.204], [9.087, 12.637, 15.284], [9.088, 15.461, 15.239], [9.076, 18.243, 15.261], [8.629, 0.053, 17.494], [8.644, 2.854, 17.525], [8.635, 5.657, 17.497], [8.636, 8.459, 17.515], [8.635, 11.255, 17.514], [8.634, 14.058, 17.498], [8.644, 16.861, 17.524], [6.326, 1.436, 17.549], [6.328, 4.274, 17.555], [6.333, 7.042, 17.541], [6.304, 9.858, 17.604], [6.333, 12.671, 17.541], [6.327, 15.441, 17.556], [6.326, 18.278, 17.547], [5.922, 0.053, 19.777], [5.922, 2.854, 19.777], [5.922, 5.656, 19.777], [5.922, 8.457, 19.777], [5.922, 11.258, 19.777], [5.922, 14.06, 19.777], [5.922, 16.861, 19.777], [8.234, 1.454, 19.777], [8.234, 4.255, 19.777], [8.234, 7.056, 19.777], [8.234, 9.858, 19.777], [8.234, 12.659, 19.777], [8.234, 15.46, 19.777], [8.234, 18.262, 19.777], [7.741, 0.053, 21.993], [7.741, 2.854, 21.993], [7.741, 5.656, 21.993], [7.741, 8.457, 21.993], [7.741, 11.258, 21.993], [7.741, 14.06, 21.993], [7.741, 16.861, 21.993], [5.43, 1.454, 21.993], [5.43, 4.255, 21.993], [5.43, 7.056, 21.993], [5.43, 9.858, 21.993], [5.43, 12.659, 21.993], [5.43, 15.46, 21.993], [5.43, 18.262, 21.993]]}, "structure_relaxed_by_DFT": {"cell_angstrom": [[4.622, 0.0, 0.0], [0.0, 19.61, 0.0], [0.0, 0.0, 27.493]], "elements": ["Br", "Br", "Br", "K", "K", "K", "Br", "Br", "Br", "K", "K", "K", "Br", "Br", "Br", "K", "K", "K", "Br", "Br", "Br", "K", "K", "K", "Cu", "Cu", "Cu", "Cu", "Cu", "Cu", "Cu", "Au", "Au", "Au", "Au", "Au", "Au", "Au", "Cu", "Cu", "Cu", "Cu", "Cu", "Cu", "Cu", "Au", "Au", "Au", "Au", "Au", "Au", "Au", "Cu", "Cu", "Cu", "Cu", "Cu", "Cu", "Cu", "Au", "Au", "Au", "Au", "Au", "Au", "Au", "Cu", "Cu", "Cu", "Cu", "Cu", "Cu", "Cu", "Au", "Au", "Au", "Au", "Au", "Au", "Au"], "positions_angstrom": [[0.005, 3.266, 5.5], [0.005, 9.803, 5.5], [0.005, 16.339, 5.5], [4.619, 19.605, 5.529], [4.619, 6.532, 5.529], [4.619, 13.068, 5.529], [2.311, 0.0, 7.754], [2.311, 6.537, 7.754], [2.311, 13.073, 7.754], [2.311, 3.268, 7.754], [2.311, 9.805, 7.754], [2.311, 16.342, 7.754], [-0.015, 3.268, 10.123], [-0.024, 9.813, 10.139], [-0.016, 16.36, 10.123], [-0.06, 0.009, 10.172], [-0.069, 6.533, 10.203], [-0.069, 13.094, 10.202], [2.187, 19.626, 12.552], [2.18, 6.483, 12.588], [2.18, 13.155, 12.588], [2.295, 3.257, 12.356], [2.281, 9.821, 12.371], [2.293, 16.38, 12.355], [6.822, 0.05, 15.164], [6.863, 2.873, 15.423], [6.831, 5.662, 15.196], [6.872, 8.5, 15.39], [6.87, 11.214, 15.383], [6.833, 14.049, 15.204], [6.864, 16.834, 15.422], [9.11, 1.468, 15.278], [9.12, 4.25, 15.254], [9.113, 7.068, 15.298], [9.149, 9.856, 15.228], [9.114, 12.644, 15.299], [9.122, 15.46, 15.252], [9.11, 18.242, 15.28], [8.654, 0.05, 17.483], [8.659, 2.854, 17.508], [8.65, 5.653, 17.487], [8.646, 8.457, 17.498], [8.645, 11.254, 17.498], [8.65, 14.058, 17.488], [8.659, 16.858, 17.508], [6.349, 1.434, 17.523], [6.338, 4.273, 17.535], [6.351, 7.044, 17.518], [6.315, 9.856, 17.571], [6.351, 12.666, 17.518], [6.337, 15.438, 17.537], [6.35, 18.276, 17.522], [5.917, 0.051, 19.732], [5.917, 2.853, 19.732], [5.917, 5.654, 19.732], [5.917, 8.456, 19.732], [5.917, 11.257, 19.732], [5.917, 14.058, 19.732], [5.917, 16.86, 19.732], [8.228, 1.452, 19.732], [8.228, 4.254, 19.732], [8.228, 7.055, 19.732], [8.228, 9.856, 19.732], [8.228, 12.658, 19.732], [8.228, 15.459, 19.732], [8.228, 18.26, 19.732], [7.735, 0.051, 21.948], [7.735, 2.853, 21.948], [7.735, 5.654, 21.948], [7.735, 8.456, 21.948], [7.735, 11.257, 21.948], [7.735, 14.058, 21.948], [7.735, 16.86, 21.948], [5.424, 1.452, 21.948], [5.424, 4.254, 21.948], [5.424, 7.055, 21.948], [5.424, 9.856, 21.948], [5.424, 12.658, 21.948], [5.424, 15.459, 21.948], [5.424, 18.26, 21.948]]}, "run_times": ["search of a film's placings with PET-MAD (80 atoms): 80 s on 16 vCPUs (AMD EPYC).", "r²SCAN+rVV10 relaxation of a slab, 5 runs (24 to 80 atoms): 33 to 336 s each on 16 vCPUs (AMD EPYC, Intel Xeon).", "r²SCAN+rVV10 levels of a slab (80 atoms): 98 s on 16 vCPUs (AMD EPYC)."]}